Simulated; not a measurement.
{"formula": "Sc3RuRh2Al3", "space_group": "P-62m", "property": "plasma frequency and Fermi velocity", "method": {"name": "r²SCAN", "program": "The DFT code and BoltzTraP2 26.3.1", "known_error": "In our tests on 28 metals, its plasma frequencies missed the measured ones by 13% in the median and were mostly too high, most of all in the magnets Fe and FeSn, at 1.7 and 2.6 times the measured."}, "notes": ["BoltzTraP2 interpolated the bands from 5080 irreducible k-points. The sums over the Fermi surface are at 300 K, without spin–orbit coupling. The plasma frequency is Drude's, unscreened. All electrons are taken to have one mean free path λ, which isn't calculated. Correlations that make electrons heavier are left out."], "structure": {"cell": {"a": 7.272, "c": 3.286}, "sites": [["Sc", "3f", 0.396, 0, 0], ["Ru", "1a", 0, 0, 0], ["Rh", "2d", "1/3", "2/3", 0.5], ["Al", "3g", 0.7316, 0, 0.5]], "relaxed_in": "r²SCAN", "starting_structure": "a calculated one from the Alexandria database"}, "values": {"plasma_frequency_eV": 3.35, "rms_fermi_velocity_1e5_m_per_s": 3.19, "resistivity_times_mean_free_path_1e-16_ohm_m2": 15.2, "lowest_plasma_frequency_eV": 3.09, "highest_plasma_frequency_eV": 3.82, "resistivity_times_mean_free_path_along_best_axis_1e-16_ohm_m2": 12.8, "resistivity_times_mean_free_path_along_worst_axis_1e-16_ohm_m2": 16.8}, "ground_state": {"method": "r²SCAN", "program": "dft", "energy_above_hull_meV_per_atom": 86, "magnetic_order": "none"}, "notes_on_the_results": {"notes": ["The plasma frequency is 3.09 eV in the ab plane and 3.82 along c, with a root mean square of 3.35. On their own k-mesh, these sums have 0.71 states per eV and atom at the Fermi level.", "The resistivity times λ is 16.8 × 10⁻¹⁶ Ω m² in the ab plane and 12.8 along c, with a harmonic mean of 15.2."]}, "run_times": {"this_property": ["r²SCAN single point with band energies, 2 runs (9 atoms, 432 k-points): 31 s (bands at 64 k-points) and 37 s (bands at 132 k-points) on 4 vCPUs (Intel Xeon).", "r²SCAN single point with band energies, 13 runs (9 atoms, 432 k-points): from 11 s (bands at 315 k-points) to 31 s (bands at 1,270 k-points) on 16 vCPUs, summing to 4.5 min.", "BoltzTraP2, band interpolation and Boltzmann transport, 5 runs (9 atoms): from 4 s (7 bands, 132 irreducible k-points) to 31 s (7 bands, 1,820 irreducible k-points) on 4 vCPUs (Intel Xeon), summing to 52 s.", "BoltzTraP2, band interpolation and Boltzmann transport (9 atoms, 7 bands, 5,080 irreducible k-points): 2.6 min on 32 vCPUs (AMD EPYC).", "Together these used 2.7 vCPU-hours."]}}